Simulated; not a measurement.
{"property": "hyperfine couplings of a paramagnetic defect, as ESR and ENDOR would see them", "host": "3C-SiC", "formula": "SiC", "defect": "Al on a site of Si next to C on a site of Si", "symbol": "Al_Si–C_Si", "charge": 0, "spin_S": "1/2", "method": "Every coupling is calculated by DFT, and not measured, in the plane-wave PAW program VASP 6.6.1 (a patched build), with the tensors as in Szász, Hornos, Marsman and Gali (Phys. Rev. B 88, 075202). Each is under its method's name: the screened hybrid HSE06; DD-PBE0, an unscreened hybrid with a share of 1/ε∞ = 0.153 of exact exchange (with ε∞ from r²SCAN in our DFT code); the meta-GGA r²SCAN; or the GGA PBEsol. With less exact exchange a trapped carrier tends to spread further. The cell has 216 sites, on r²SCAN's lattice from our DFT code, with the Γ point alone, a cutoff of 400 eV and the PAW files Al_GW, C and Si_GW. The starting structure and the spin came from an earlier search over sites, shapes and spins, in r²SCAN and HSE06 in our DFT code. HSE06 relaxed it at that spin, aiming at forces under 0.05 eV/Å. Each method was then made self-consistent at that one structure and spin, from HSE06's orbitals. The contact term includes VASP's perturbative term for the core's polarisation at C, which VASP finds with a GGA's potential in every method. It leaves out the frozen core's polarisation at Al and Si. The calculation is scalar-relativistic, with no spin–orbit coupling, and so has no g shift and no orbital term. It has no vibrations either. Nuclear spins, moments and abundances are from EasySpin's table, after Stone (IAEA INDC(NDS)-0658 and 0650).", "lab_check": "For nuclei other than transition-metal guests' own, the method passed its check against 73 measured couplings of 45 centres: HSE06's median error in a coupling's size was 7%, with 65 within 30%. DD-PBE0's was 7%, r²SCAN's 10% and PBEsol's 19%. HSE06's median error in 16 measured quadrupole couplings' sizes was 8%, and 58 of 71 centres had the point group of their source's model. Signs weren't checked, and many of the measured values were read from abstracts or from others' tables. Another 8 measured centres have no finished calculation.", "known_error": "In tests in HSE06 on a few centres, the largest coupling of the atom with the most spin changed by up to 7% in a cell twice as large (5 centres, in SiC, AlN, Si₃N₄ and HfO₂), by up to 3% with a higher cutoff and finer grids (9 centres), and by under 1% when relaxed further (10). In the first two of those tests, weaker couplings changed by up to 11% and 6%. All of those were at the Γ point. For five more centres in smaller cells of InGaZnO₄, In₂O₃ and ZnO, three of them at a mean-value point, the higher cutoff and finer grids changed none by over 4%. In narrower gaps the spin reaches further, and the errors are larger: for Se⁺ in Si, in PBEsol, 512 sites on a mesh changed the nearest Si's coupling by about 20%, and a weaker one by over a factor of two. Each PAW file was tested on a few small radicals or free ions, against all-electron X2C in PySCF in the same functional, with the coupling's operator by our own code. Each isotope below has VASP's error in a for the worst test with s-like spin, and for the worst with pure p or d spin, whose a comes from polarisation alone, where there was such a test. Those errors are percentages of the all-electron HSE06 value, and a positive one lies on the side away from zero. With p or d spin, much of r²SCAN's and PBEsol's difference from HSE06 in a is this error in the core's treatment, so b and the atoms' spins compare the functionals more fairly. The field gradients weren't tested in that way. Quadrupole couplings of B, Zn, Ga, Ge and In may be somewhat off. Searching 61 defects again, with three times the random moves, found a lower state at 7 of their 183 stable charges (4%).", "definitions": "Couplings are for H = S·A·I, with the state's whole spin S, and include the sign of the isotope's magnetic moment. The isotropic part a is the contact term. The axial part b is half of the dipolar principal value of largest size, so an axial tensor has a + 2b along its axis and a − b across it. At g = 2, 28.0 MHz splits a line by 1 mT. Vzz is the electric field gradient's principal value of largest size, and η is |Vxx − Vyy|/|Vzz|. In the methods other than HSE06, b and Vzz are from the principal values whose axes lie nearest to HSE06's. An atom's spin is the net spin, in electrons, of all the space that is nearer to it than to any other atom, so a vacancy's is shared among its neighbours. The parts by angular momentum are those within its PAW sphere, which misses much of a diffuse orbital and can take in some of a neighbour's. Places are in Å from the defect's middle. They and the axes are in the Cartesian frame of the primitive cell below. A small v is a vacancy.", "notes": ["The quadrupole coupling of Al may be somewhat too small, through its PAW file.", "No mesh was run in this host to show the one k-point's error. In most centres in 4H-SiC a mesh moves some shell's coupling by over a tenth in PBEsol, so some here are probably as rough."], "structure_in_HSE06": {"in_words": "One Al lies on a 4-fold site of Si, with 4 C at 1.95 to 2.19 Å. One C lies on a 4-fold site of Si, with 4 C at 1.59 to 1.69 Å. Those two atoms are 3.14 Å apart.", "atoms_as_element_x_y_z_spin": ["Al -1.11 0.01 1.11 0.06", "C 1.11 -0.01 -1.11 0.00", "C 0.25 -1.04 -0.25 0.47", "C 0.14 0.94 -2.07 0.01", "C 2.07 0.94 -0.14 0.01", "C 2.08 -0.99 -2.08 0.06", "C 0.07 1.10 2.21 0.05", "C -2.21 1.10 -0.07 0.05", "C -2.21 -1.17 2.21 0.02"]}, "spin_on_all_atoms_by_element": {"HSE06": {"Al": 0.06, "C": 0.91, "Si": 0.04}, "DD-PBE0": {"Al": 0.05, "C": 0.9, "Si": 0.05}, "r²SCAN": {"Al": 0.04, "C": 0.92, "Si": 0.03}, "PBEsol": {"Al": 0.04, "C": 0.89, "Si": 0.07}}, "isotopes": {"²⁷Al": {"I": "5/2", "γ/2π_MHz/T": 11.103, "Q_barn": 0.1466, "natural_abundance_percent": 100.0, "tests_on_radicals": {"with s-like spin": {"all_electron_a_in_HSE06_MHz": 640, "VASP's_error_percent": {"HSE06": -1, "r²SCAN": -5, "PBEsol": 0}}, "with pure p spin": {"all_electron_a_in_HSE06_MHz": -118, "VASP's_error_percent": {"HSE06": 4, "r²SCAN": 11, "PBEsol": -4}}, "VASP's_error_in_b_in_HSE06_percent": 0}}, "¹³C": {"I": "1/2", "γ/2π_MHz/T": 10.708, "natural_abundance_percent": 1.07, "tests_on_radicals": {"with s-like spin": {"all_electron_a_in_HSE06_MHz": 288, "VASP's_error_percent": {"HSE06": 1, "r²SCAN": 9, "PBEsol": 5}}, "with pure p spin": {"all_electron_a_in_HSE06_MHz": 83.2, "VASP's_error_percent": {"HSE06": 5, "r²SCAN": 40, "PBEsol": 19}}, "VASP's_error_in_b_in_HSE06_percent": 3}}, "²⁹Si": {"I": "1/2", "γ/2π_MHz/T": -8.465, "natural_abundance_percent": 4.6832, "tests_on_radicals": {"with s-like spin": {"all_electron_a_in_HSE06_MHz": -416, "VASP's_error_percent": {"HSE06": 1, "r²SCAN": -5, "PBEsol": 2}}, "with pure p spin": {"all_electron_a_in_HSE06_MHz": -145, "VASP's_error_percent": {"HSE06": 3, "r²SCAN": -15, "PBEsol": 8}}, "VASP's_error_in_b_in_HSE06_percent": -1}}}, "about_the_shells": "No symmetry was imposed on the runs. The approximate point group has those of the crystal's operations that keep the nearby atoms within 0.07 Å (0.2 Å in a flexible network, if its bonds match), and the main spins and their couplings within 15%, in HSE06 or on a mesh if one was run. Spins and tensors are averaged over it, since the supercell and its k-point often have less symmetry than the defect. Where they split like nuclei by more than that, the group found is too low. A shell is the nuclei of one element that lie about as far from the defect's middle and whose principal values match within about 5% of the largest, by symmetry or by chance. Its values are their mean, and its place, neighbours and axis are those of one of them. Only the defect's own atoms, those with the most spin and the most strongly coupled are given, and none that lies nearly as close to the defect's image in the next cell. The values are for one frozen structure, whose spin can be gathered on fewer atoms than ESR finds. A real centre that hops or tunnels between like distortions shows their average, and one on another of the host's sites may differ.", "approximate_point_group": "Cs", "shells": [{"nucleus": "²⁷Al", "count": 1, "role": "the defect's own", "place_Å": "-1.11 0.01 1.11", "from_the_nearest_atom_with_the_most_spin_Å": 2.19, "neighbours": "4 C at 1.95 to 2.19 Å", "spin_on_each_atom": {"HSE06": 0.056, "DD-PBE0": 0.051, "r²SCAN": 0.045, "PBEsol": 0.041}, "spin_in_its_sphere_in_HSE06": {"s": -0.004, "p": 0.028, "d": 0.012}, "isotropic_a_MHz": {"DD-PBE0": -37.1, "r²SCAN": -30.7}, "axial_b_MHz": {"HSE06": 13.0, "DD-PBE0": 11.7, "r²SCAN": 10.3, "PBEsol": 8.39}, "principal_values_in_HSE06_MHz": [-57.8, -57.0], "axis_of_b_in_HSE06": "-0.55 0.63 0.55", "quadrupole_coupling_eQVzz/h_MHz": {"HSE06": 17.8, "DD-PBE0": 16.7, "r²SCAN": 15.4, "PBEsol": 13.7}, "η_in_HSE06": 0.04}, {"nucleus": "¹³C", "count": 1, "role": "the defect's own", "place_Å": "1.11 -0.01 -1.11", "from_the_nearest_atom_with_the_most_spin_Å": 1.59, "neighbours": "4 C at 1.59 to 1.69 Å", "spin_on_each_atom": {"HSE06": -0.002, "DD-PBE0": 0.001, "r²SCAN": -0.004, "PBEsol": 0.005}, "spin_in_its_sphere_in_HSE06": {"s": -0.003, "p": -0.006}, "isotropic_a_MHz": {"DD-PBE0": -15.6, "r²SCAN": -14.8}, "core's_part_of_a_in_HSE06_MHz": 0.91, "axial_b_MHz": {"HSE06": 1.28, "DD-PBE0": 1.35, "r²SCAN": 1.22, "PBEsol": 1.29}, "principal_values_in_HSE06_MHz": [-20.2, -19.3, -15.9], "axis_of_b_in_HSE06": "-0.64 0.42 0.64"}, {"nucleus": "¹³C", "count": 1, "role": "the one with the most spin in HSE06", "place_Å": "0.25 -1.04 -0.25", "neighbours": "1 C at 1.59 Å, 2 Si at 1.94 Å and 1 Al at 2.19 Å", "spin_on_each_atom": {"HSE06": 0.468, "DD-PBE0": 0.418, "r²SCAN": 0.392, "PBEsol": 0.292}, "spin_in_its_sphere_in_HSE06": {"s": 0.016, "p": 0.251}, "isotropic_a_MHz": {"DD-PBE0": 40.2, "r²SCAN": 68.9}, "core's_part_of_a_in_HSE06_MHz": -52.1, "axial_b_MHz": {"HSE06": 44.8, "DD-PBE0": 40.4, "r²SCAN": 38.9, "PBEsol": 27.8}, "principal_values_in_HSE06_MHz": [139, 5.15, 4.1], "axis_of_b_in_HSE06": "-0.51 0.70 0.51"}, {"nucleus": "¹³C", "count": 1, "place_Å": "2.08 -0.99 -2.08", "from_the_nearest_atom_with_the_most_spin_Å": 2.6, "neighbours": "1 C at 1.69 Å and 3 Si at 1.92 to 1.93 Å", "spin_on_each_atom": {"HSE06": 0.056, "DD-PBE0": 0.054, "r²SCAN": 0.054, "PBEsol": 0.045}, "spin_in_its_sphere_in_HSE06": {"s": 0.005, "p": 0.034}, "isotropic_a_MHz": {"DD-PBE0": 22.6, "r²SCAN": 27.5}, "core's_part_of_a_in_HSE06_MHz": -6.45, "axial_b_MHz": {"HSE06": 6.32, "DD-PBE0": 6.13, "r²SCAN": 6.13, "PBEsol": 5.02}, "principal_values_in_HSE06_MHz": [37.8, 18.9, 18.8], "axis_of_b_in_HSE06": "0.67 -0.32 -0.67"}, {"nucleus": "²⁹Si", "count": 2, "place_Å": "1.13 -2.16 1.07", "from_the_nearest_atom_with_the_most_spin_Å": 1.94, "neighbours": "4 C at 1.86 to 1.94 Å", "spin_on_each_atom": {"HSE06": 0.005, "DD-PBE0": 0.006, "r²SCAN": 0.003, "PBEsol": 0.008}, "spin_in_its_sphere_in_HSE06": {"s": -0.003, "p": -0.003, "d": 0.008}, "isotropic_a_MHz": {"DD-PBE0": 21.2, "r²SCAN": 22.1}, "axial_b_MHz": {"HSE06": -1.36, "DD-PBE0": -1.31, "r²SCAN": -1.22, "PBEsol": -1.0}, "principal_values_in_HSE06_MHz": [26.8, 21.9], "axis_of_b_in_HSE06": "-0.60 0.70 -0.38"}, {"nucleus": "¹³C", "count": 2, "place_Å": "2.19 -3.29 -0.01", "from_the_nearest_atom_with_the_most_spin_Å": 2.98, "neighbours": "4 Si at 1.88 to 1.89 Å", "spin_on_each_atom": {"HSE06": 0.052, "DD-PBE0": 0.052, "r²SCAN": 0.052, "PBEsol": 0.047}, "spin_in_its_sphere_in_HSE06": {"s": 0.002, "p": 0.032}, "isotropic_a_MHz": {"DD-PBE0": 7.67, "r²SCAN": 11.3}, "core's_part_of_a_in_HSE06_MHz": -6.48, "axial_b_MHz": {"HSE06": 5.9, "DD-PBE0": 5.86, "r²SCAN": 5.91, "PBEsol": 5.09}, "principal_values_in_HSE06_MHz": [20.9, 3.32, 3.11], "axis_of_b_in_HSE06": "0.68 -0.67 -0.31"}, {"nucleus": "¹³C", "count": 2, "place_Å": "0.07 1.10 2.21", "from_the_nearest_atom_with_the_most_spin_Å": 3.27, "neighbours": "3 Si at 1.85 to 1.87 Å and 1 Al at 1.95 Å", "spin_on_each_atom": {"HSE06": 0.053, "DD-PBE0": 0.054, "r²SCAN": 0.053, "PBEsol": 0.05}, "spin_in_its_sphere_in_HSE06": {"s": 0.002, "p": 0.032}, "isotropic_a_MHz": {"DD-PBE0": 6.31, "r²SCAN": 10.1}, "core's_part_of_a_in_HSE06_MHz": -6.41, "axial_b_MHz": {"HSE06": 5.87, "DD-PBE0": 5.95, "r²SCAN": 5.95, "PBEsol": 5.31}, "principal_values_in_HSE06_MHz": [19.3, 1.78, 1.65], "axis_of_b_in_HSE06": "0.00 0.73 0.68"}, {"nucleus": "²⁹Si", "count": 2, "place_Å": "3.25 -2.16 -1.08", "from_the_nearest_atom_with_the_most_spin_Å": 3.31, "neighbours": "4 C at 1.88 to 1.93 Å", "spin_on_each_atom": {"HSE06": -0.001, "DD-PBE0": -0.001, "r²SCAN": -0.002, "PBEsol": 0.0}, "spin_in_its_sphere_in_HSE06": {"s": -0.001, "p": -0.002, "d": 0.001}, "isotropic_a_MHz": {"DD-PBE0": 4.66, "r²SCAN": 5.74}, "axial_b_MHz": {"HSE06": -0.25, "DD-PBE0": -0.22, "r²SCAN": -0.25, "PBEsol": -0.18}, "principal_values_in_HSE06_MHz": [5.33, 5.04, 4.42], "axis_of_b_in_HSE06": "0.92 -0.26 -0.28"}], "agreement_between_methods": {"about": "Each is against HSE06. The overlap is 1 − Σ|s − s′|/Σ(|s| + |s′|) over all atoms, and is 1 where their spins are the same. The counts and the mean are over the shells above that have a principal value of 5 MHz or more in HSE06, and the mean is of the changes' sizes, in the principal value whose axis lies nearest to that of HSE06's largest.", "DD-PBE0": {"overlap_of_the_atoms'_spins": 0.94, "shells_with_the_same_sign_of_a": "8 of 8", "same_strongest_shell": true, "mean_change_in_the_largest_principal_value_percent": 10}, "r²SCAN": {"overlap_of_the_atoms'_spins": 0.91, "shells_with_the_same_sign_of_a": "8 of 8", "same_strongest_shell": true, "mean_change_in_the_largest_principal_value_percent": 14}, "PBEsol": {"overlap_of_the_atoms'_spins": 0.78, "shells_with_the_same_sign_of_a": "8 of 8", "same_strongest_shell": true, "mean_change_in_the_largest_principal_value_percent": 36}}, "host_crystal": {"space_group": "F-43m", "primitive_cell_Å": ["2.1783 -2.1783 0.0000", "-2.1783 0.0000 -2.1783", "2.1783 2.1783 0.0000"], "supercell_matrix": [[-3, 0, 3], [-3, 0, -3], [-3, -6, -3]], "nearest_image_Å": 13.1}, "run_times": ["a rough start in PBEsol or PBEsol+U, an HSE06 relaxation, and the couplings in HSE06 and then in the three other methods, in VASP (216 atoms): 6,940 s on 16 vCPUs (AMD EPYC)."]}